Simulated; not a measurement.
{"formula": "Pd8SnAs2", "space_group": "C2/m", "property": "orbital make-up of the electronic states", "method": {"name": "r²SCAN, with Löwdin's projections of the states", "program": "our DFT code", "known_error": "In our tests on 61 crystals, our DFT code and VASP agreed within 0.05 eV on a centre and 1 point on a share nine times in ten, but another choice of orbitals often changes a share by 10 to 60% of itself, and typically moves a centre by 0.1 eV, or by 0.3 for an early metal's d and 0.7 for a metal's p."}, "notes": ["Our DFT code projects the states on free atoms' orbitals, made orthogonal by Löwdin's method, and our own script averages over energy, so counts and shares are approximate.", "A shell's centre is the mean energy of the middle 80% of its filled states, over all its element's atoms, and its marks are the means around their 10% and 90% points. Its count includes its share of the bonds, so a formally empty shell has one too.", "Energies are from the Fermi level, and states are counted down to −12 eV, or −17 for Sn 5s, Sn 5p, As 4s and As 4p. A shell may have gaps between its marks, so its centre is a mean and needn't be a level. Weight in a distant band can pull a mark far out, and the centre too.", "Densities of states are of both spins, and are converged to about 5%, except beside narrow peaks and in dips. Those at the Fermi level are averaged over about 0.1 eV, so beside a steep edge they take in its tail.", "The rest of the states lies in shells that aren't named, such as most elements' outer s, or in no orbital, as between the atoms. Most metals' empty p shells aren't projected on, so their neighbours' counts and shares take in part of that weight.", "These states are calculated without spin–orbit coupling, which would split Sn 5p."], "caution": "The crystal's structure or ground state is in some doubt; see the notes after the results.", "values": {"filled_shells": {"Pd 4d": {"electrons_per_atom": 9.3, "centre_eV": -2.99, "lower_mark_eV": -5.1, "upper_mark_eV": -1.3}, "Sn 5s": {"electrons_per_atom": 1.3, "centre_eV": -8.23, "lower_mark_eV": -9.2, "upper_mark_eV": -2.4}, "Sn 5p": {"electrons_per_atom": 2.6, "centre_eV": -3.82, "lower_mark_eV": -5.8, "upper_mark_eV": -0.8}, "As 4s": {"electrons_per_atom": 1.6, "centre_eV": -12.15, "lower_mark_eV": -13.0, "upper_mark_eV": -4.5}, "As 4p": {"electrons_per_atom": 3.4, "centre_eV": -4.98, "lower_mark_eV": -6.6, "upper_mark_eV": -1.0}}, "states_at_the_fermi_level_per_eV_per_atom": 0.38, "mean_states_per_eV_per_atom_in_ranges_from_the_fermi_level": {"−1.5 to 0 eV": 0.76, "−0.3 to 0 eV": 0.4, "0 to 0.3 eV": 0.35, "0 to 1.5 eV": 0.35}, "shares_at_the_fermi_level_percent": {"Pd 4d": 53, "As 4p": 22, "Sn 5p": 9, "As 4s": 3, "Sn 5s": 2, "the rest": 12}, "states_at_the_fermi_level_per_eV_per_atom_of_its_element": {"Pd 4d": 0.27, "Sn 5s": 0.08, "Sn 5p": 0.36, "As 4s": 0.054, "As 4p": 0.46}}, "structure": {"cell": {"a": 14.554, "b": 4.063, "c": 6.379, "beta": 113.12}, "sites": [["Pd", "4i", 0.0946, 0, 0.4708], ["Pd", "4i", 0.1771, 0, 0.9533], ["Pd", "4i", 0.3193, 0, 0.7165], ["Pd", "4i", 0.4663, 0, 0.2397], ["Sn", "2a", 0, 0, 0], ["As", "4i", 0.3148, 0, 0.3223]], "relaxed_in": "r²SCAN", "starting_structure": "a guess, made by putting other elements into a known structure and scaling its cell"}, "ground_state": {"method": "r²SCAN", "program": "our DFT code", "energy_above_hull_meV_per_atom": 26, "magnetic_order": "none"}, "notes_on_the_results": {"notes": ["Within 1.5 eV of the Fermi level the density of states, per eV and atom and averaged over about 0.1 eV, is highest (1.57) at the lower end of that range. Within 1.5 eV of the Fermi level it is lowest (0.26) at +0.55 eV.", "The remaining notes are on the crystal's structure and ground state.", "Another structure of this formula, one from Alexandria in space group P-1, lies 6 meV per atom below the crystal."]}, "run_times": {"this_property": ["Our DFT code, r²SCAN single point with density of states (11 atoms, 486 k-points, 3,179-point k-mesh for the density of states): 42 s on 16 vCPUs (AMD EPYC)."]}}